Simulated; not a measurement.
{"material": "amorphous Si₀.₅Sm₀.₅O₁.₂₇N₀.₃₂ on Si₃Ge", "family": "amorphous insulators on silicon, germanium and other cubic channels", "design": {"channel": "Si3Ge", "host": "Si", "guest": "Sm", "share": 0.5, "nitrogen": 0.2}, "what": "one periodic stack of amorphous Si₀.₅Sm₀.₅O₁.₂₇N₀.₃₂ and Si₃Ge(001), with two interfaces", "formula": "Sm24Ge24N18O73Si88", "method": "A stack is periodic, with two abrupt interfaces on Si₃Ge(001), and has no native oxide, interlayer, hydrogen or fixed charge. The insulator has just enough extra anions to take the electrons of the faces' cut bonds. The channel is an unstrained, ordered cell of eight atoms, and not a random alloy. The insulator was melted and quenched between the faces by the learned potential PET-MAD, with every mass set to 25 u, under restraints that keep the channel whole, its back bonds free of anions, the anions apart and the film unpolarised. Then r²SCAN relaxed it for up to about eight steps at one k-point, with the channel's inner planes held, and lined up the two sides by the potentials at their atoms. The insulator's edges are medians over 6 cells of the glass alone, which PET-MAD quenched and r²SCAN relaxed. They are from PBE0 with 1/ε∞ of exact exchange, in one snapshot of PET-MAD's zero-point and 300 K vibrations. The channel's edges are HSE06's at r²SCAN's lattice, with the valence edge raised as spin–orbit coupling raises r²SCAN's. The code is our DFT code, but for the channel's lattice and spin–orbit shift and the glass's ε∞, which are VASP's.", "check_against_measurements": {"summary": "This method failed its check, against internal photoemission from one group on 12 channels and photoemission from seven groups on silicon. Between channels, a change in the insulator's conduction edge over the channel's valence edge was 0.68 eV off (root mean square), where 0.5 was allowed and predicting no change gives 0.70. A change of insulator was 0.69 eV off for electrons, against 0.64, and 0.87 for holes, against 0.92. Without silica, both were about twice as far off as predicting no change. Against internal photoemission, the conduction edges of insulators other than silica lay 0.5 eV too low on silicon, on average, and 0.5 eV too high on germanium. Barriers for holes were 0.7 eV too high on average, and Al₂O₃'s and HfO₂'s on silicon 0.9 to 2.3 eV too high. Nine of the alloy channels weren't compared, SiGe among them. The channel's gap, which the barrier for electrons subtracts, is unchecked, as are the density, the permittivity and the bonds.", "properties": {}}, "known_limit": "Where our DFT code holds a lanthanide's 4f shell in the core, it uses pslibrary's PAW files with an added f projector. That projector was set by agreement with VASP, so a repeat in VASP isn't wholly independent.", "caveats": ["The potential feels no long-range field, and it sets where the ions near the interface end up, and so the interface's dipole. Melting eight pairs again in r²SCAN moved their mean barriers by up to 0.7 eV, and the standard errors leave that out.", "A stack has a gap if r²SCAN gives it over 0.3 eV at its one k-point. The others are averaged in, and the mean is unsound if they are the majority.", "The learned potential treated Sm as Y. DFT has Sm with its 4f shell in the core, so the edges leave out any 4f levels.", "By our own rule, a cell is partly crystallised if its cations' strongest Bragg peak is over half a perfect crystal's. Glassy ones have 0.15 to 0.4 of it, and some lie between.", "The hybrid's gaps of these glasses can miss those of real films by about 2 eV either way. Silica's is 9.9 eV against a measured 8.9 (Afanas'ev and Stesmans, 2000)."], "against_photoemission": "This very pair wasn't compared. In the check's Si₀.₅₇Hf₀.₄₃O₁.₂₆N₀.₄₉ on Si, the insulator's conduction edge over the channel's valence edge is 0.38 eV above one group's measured value, and the barrier for holes is 0.60 eV above one group's measured value. Nitrogen moves the valence edge, and this design may miss by another amount.", "this_stack": {"electron_barrier_ev": 1.805, "hole_barrier_ev": 2.715, "r2scan_gap_at_one_k_point_ev": 1.223}, "mean_of_all_stacks": {"electron_barrier_ev": 2.366, "hole_barrier_ev": 2.153, "percent_with_a_gap": 50.0}, "partly_crystallised": false, "strongest_bragg_peak_of_the_cations": 0.154, "mean_atom_of_the_channel_faces": {"bonds_to_insulator_anions": 2.0, "bonds_to_insulator_cations": 0.062, "bonds_along_the_face": 0.0, "share_with_under_four_bonds": 0.0}, "largest_force_left_ev_angstrom": 0.111, "quench_ps": 13.8, "structure_from_learned_potential": {"lattice_angstrom": [[10.99, 0.0, 0.0], [0.0, 10.99, 0.0], [0.0, 0.0, 31.816]], "sites_fractional": [["Si", 0.0034, 0.9802, 0.4297], ["Si", 0.2949, 0.2466, 0.4403], ["Si", 0.0486, 0.5354, 0.4316], ["Si", 0.2577, 0.7212, 0.427], ["Si", 0.5246, 0.0046, 0.4308], ["Si", 0.7274, 0.2182, 0.4416], ["Si", 0.4798, 0.4759, 0.4295], ["Si", 0.7999, 0.7754, 0.4373], ["Ge", 0.136, 0.3606, 0.3969], ["Si", 0.3838, 0.117, 0.3894], ["Ge", 0.1358, 0.8656, 0.3873], ["Si", 0.386, 0.6144, 0.3836], ["Ge", 0.6383, 0.3698, 0.394], ["Si", 0.8771, 0.123, 0.3943], ["Ge", 0.6419, 0.8651, 0.3915], ["Si", 0.8962, 0.6332, 0.3904], ["Si", 0.9996, 0.25, 0.3495], ["Ge", 0.2537, 0.0023, 0.3452], ["Si", 0.004, 0.7524, 0.3434], ["Ge", 0.2464, 0.4916, 0.3453], ["Si", 0.5047, 0.2508, 0.347], ["Ge", 0.7549, 0.0039, 0.3462], ["Si", 0.5063, 0.7511, 0.3456], ["Ge", 0.7576, 0.5046, 0.3487], ["Si", 0.1236, 0.1264, 0.3023], ["Si", 0.3764, 0.3736, 0.3023], ["Si", 0.1236, 0.6264, 0.3023], ["Si", 0.3764, 0.8736, 0.3023], ["Si", 0.6236, 0.1264, 0.3023], ["Si", 0.8764, 0.3736, 0.3023], ["Si", 0.6236, 0.6264, 0.3023], ["Si", 0.8764, 0.8736, 0.3023], ["Si", 0.9986, 0.0014, 0.26], ["Si", 0.2514, 0.2486, 0.26], ["Si", 0.9986, 0.5014, 0.26], ["Si", 0.2514, 0.7486, 0.26], ["Si", 0.4986, 0.0014, 0.26], ["Si", 0.7514, 0.2486, 0.26], ["Si", 0.4986, 0.5014, 0.26], ["Si", 0.7514, 0.7486, 0.26], ["Ge", 0.1236, 0.3736, 0.2168], ["Si", 0.3764, 0.1264, 0.2168], ["Ge", 0.1236, 0.8736, 0.2168], ["Si", 0.3764, 0.6264, 0.2168], ["Ge", 0.6236, 0.3736, 0.2168], ["Si", 0.8764, 0.1264, 0.2168], ["Ge", 0.6236, 0.8736, 0.2168], ["Si", 0.8764, 0.6264, 0.2168], ["Si", 0.9986, 0.2486, 0.1727], ["Ge", 0.2514, 0.0014, 0.1727], ["Si", 0.9986, 0.7486, 0.1727], ["Ge", 0.2514, 0.5014, 0.1727], ["Si", 0.4986, 0.2486, 0.1727], ["Ge", 0.7514, 0.0014, 0.1727], ["Si", 0.4986, 0.7486, 0.1727], ["Ge", 0.7514, 0.5014, 0.1727], ["Si", 0.1236, 0.1264, 0.1295], ["Si", 0.3764, 0.3736, 0.1295], ["Si", 0.1236, 0.6264, 0.1295], ["Si", 0.3764, 0.8736, 0.1295], ["Si", 0.6236, 0.1264, 0.1295], ["Si", 0.8764, 0.3736, 0.1295], ["Si", 0.6236, 0.6264, 0.1295], ["Si", 0.8764, 0.8736, 0.1295], ["Si", 0.9931, 0.0096, 0.0854], ["Si", 0.2382, 0.2609, 0.0885], ["Si", 0.0007, 0.4998, 0.085], ["Si", 0.2435, 0.7565, 0.0855], ["Si", 0.4981, 0.0018, 0.0891], ["Si", 0.749, 0.2502, 0.0866], ["Si", 0.4964, 0.5096, 0.0859], ["Si", 0.7501, 0.7477, 0.0871], ["Ge", 0.1136, 0.3702, 0.0366], ["Si", 0.371, 0.1368, 0.0534], ["Ge", 0.1162, 0.887, 0.041], ["Si", 0.3715, 0.6391, 0.0417], ["Ge", 0.6246, 0.379, 0.0447], ["Si", 0.8743, 0.1389, 0.0392], ["Ge", 0.6128, 0.8671, 0.0454], ["Si", 0.8799, 0.6309, 0.0435], ["Si", 0.9681, 0.2709, 0.9868], ["Ge", 0.2569, 0.026, 0.003], ["Si", 0.9786, 0.773, 0.9986], ["Ge", 0.267, 0.4958, 0.9969], ["Si", 0.4785, 0.2618, 0.0086], ["Ge", 0.7512, 0.9849, 0.0022], ["Si", 0.4621, 0.7865, 0.9962], ["Ge", 0.7742, 0.4819, 0.0], ["O", 0.1969, 0.4145, 0.616], ["Sm", 0.7892, 0.6705, 0.8336], ["O", 0.7822, 0.0488, 0.8407], ["O", 0.5733, 0.5366, 0.5501], ["O", 0.3537, 0.2829, 0.7563], ["O", 0.7485, 0.7101, 0.6399], ["Sm", 0.7549, 0.1154, 0.6287], ["Si", 0.8251, 0.3077, 0.726], ["O", 0.448, 0.0258, 0.7337], ["Si", 0.3261, 0.947, 0.7381], ["N", 0.6028, 0.765, 0.7004], ["N", 0.8848, 0.393, 0.9712], ["O", 0.56, 0.4359, 0.6229], ["O", 0.8522, 0.4357, 0.7055], ["O", 0.6446, 0.6372, 0.8829], ["O", 0.6669, 0.838, 0.8142], ["O", 0.0414, 0.7233, 0.9567], ["N", 0.5419, 0.8117, 0.568], ["O", 0.9706, 0.9923, 0.7231], ["O", 0.1796, 0.9133, 0.6429], ["O", 0.9554, 0.0487, 0.62], ["O", 0.7603, 0.4987, 0.8082], ["O", 0.4969, 0.4707, 0.9077], ["Si", 0.4798, 0.3171, 0.6399], ["O", 0.6968, 0.3184, 0.5712], ["O", 0.1715, 0.7772, 0.5293], ["Sm", 0.2544, 0.3135, 0.5535], ["N", 0.777, 0.9458, 0.6714], ["Sm", 0.5682, 0.8691, 0.7557], ["Sm", 0.2076, 0.0043, 0.5166], ["O", 0.4564, 0.9495, 0.629], ["O", 0.9099, 0.8746, 0.4518], ["O", 0.391, 0.0238, 0.5547], ["O", 0.9139, 0.27, 0.8468], ["O", 0.123, 0.3662, 0.5091], ["O", 0.8409, 0.8365, 0.8917], ["O", 0.5527, 0.203, 0.8076], ["Si", 0.8064, 0.2761, 0.5371], ["O", 0.3395, 0.8419, 0.7014], ["N", 0.2543, 0.0933, 0.9498], ["Sm", 0.8524, 0.0309, 0.9026], ["Si", 0.232, 0.7976, 0.6695], ["N", 0.5026, 0.7646, 0.9456], ["Si", 0.452, 0.4945, 0.5224], ["O", 0.3541, 0.3025, 0.8401], ["O", 0.3841, 0.3679, 0.4424], ["O", 0.6991, 0.2999, 0.7517], ["Si", 0.0085, 0.452, 0.5134], ["O", 0.6014, 0.1304, 0.4427], ["Si", 0.4397, 0.1748, 0.8376], ["O", 0.2468, 0.4724, 0.7948], ["O", 0.0412, 0.5773, 0.538], ["Si", 0.2777, 0.3278, 0.7955], ["O", 0.9526, 0.4911, 0.4679], ["Sm", 0.963, 0.7785, 0.5274], ["N", 0.1584, 0.6283, 0.4563], ["Si", 0.5078, 0.9559, 0.5801], ["N", 0.0063, 0.2016, 0.9409], ["Sm", 0.9763, 0.8743, 0.6523], ["N", 0.3175, 0.5645, 0.5335], ["Si", 0.8241, 0.031, 0.7152], ["O", 0.6927, 0.9828, 0.947], ["O", 0.6157, 0.0611, 0.5744], ["O", 0.1545, 0.1554, 0.8768], ["Sm", 0.7233, 0.3184, 0.8216], ["O", 0.1357, 0.4091, 0.6996], ["O", 0.8744, 0.7455, 0.7069], ["O", 0.5046, 0.545, 0.4757], ["O", 0.4029, 0.2433, 0.6042], ["N", 0.1467, 0.9417, 0.8252], ["Si", 0.1177, 0.1017, 0.9242], ["O", 0.185, 0.6383, 0.8551], ["Sm", 0.1385, 0.6055, 0.598], ["Si", 0.7451, 0.7899, 0.6847], ["O", 0.2712, 0.5332, 0.9423], ["N", 0.3379, 0.0664, 0.8244], ["O", 0.8941, 0.8504, 0.8037], ["Sm", 0.9953, 0.5631, 0.7098], ["Sm", 0.7114, 0.7624, 0.9361], ["O", 0.3779, 0.3682, 0.9911], ["Si", 0.6547, 0.4586, 0.5842], ["O", 0.4468, 0.3483, 0.5273], ["O", 0.4812, 0.1543, 0.8854], ["Sm", 0.383, 0.6521, 0.9007], ["N", 0.733, 0.0009, 0.7569], ["Si", 0.24, 0.6666, 0.5035], ["O", 0.3596, 0.8374, 0.8669], ["Si", 0.1833, 0.0964, 0.8308], ["Sm", 0.08, 0.1737, 0.7209], ["Sm", 0.0544, 0.8489, 0.7654], ["O", 0.3743, 0.3742, 0.6711], ["O", 0.3501, 0.8588, 0.7808], ["O", 0.1962, 0.0084, 0.7375], ["Sm", 0.2892, 0.0751, 0.6213], ["O", 0.1144, 0.7501, 0.6958], ["O", 0.2007, 0.2076, 0.6663], ["Si", 0.8615, 0.6379, 0.6157], ["O", 0.0436, 0.9741, 0.9146], ["Si", 0.774, 0.9429, 0.8053], ["O", 0.0964, 0.0374, 0.4625], ["O", 0.7253, 0.3985, 0.8901], ["O", 0.3827, 0.9154, 0.9917], ["Si", 0.0099, 0.3082, 0.8107], ["N", 0.8489, 0.1796, 0.6967], ["O", 0.8552, 0.8555, 0.9852], ["O", 0.9715, 0.5652, 0.6409], ["Si", 0.0047, 0.084, 0.5731], ["O", 0.3076, 0.1795, 0.4869], ["N", 0.9507, 0.7479, 0.5942], ["Sm", 0.3894, 0.3013, 0.9242], ["O", 0.9409, 0.296, 0.7645], ["N", 0.1515, 0.1342, 0.5698], ["O", 0.8782, 0.1681, 0.5628], ["Si", 0.64, 0.5068, 0.9081], ["Si", 0.1386, 0.559, 0.8154], ["O", 0.0456, 0.444, 0.8289], ["O", 0.572, 0.2265, 0.6651], ["O", 0.2925, 0.6987, 0.6379], ["Si", 0.2248, 0.3573, 0.6633], ["Sm", 0.5265, 0.2099, 0.736], ["O", 0.9242, 0.6061, 0.8814], ["O", 0.0704, 0.6393, 0.7789], ["Sm", 0.5305, 0.1609, 0.5178], ["O", 0.504, 0.9551, 0.4789], ["N", 0.1439, 0.2281, 0.799], ["N", 0.7329, 0.2361, 0.4939], ["Sm", 0.0363, 0.7723, 0.8912], ["O", 0.0053, 0.9679, 0.5409], ["O", 0.6965, 0.5558, 0.9543], ["O", 0.7761, 0.5371, 0.5913], ["Sm", 0.5045, 0.751, 0.6376], ["Sm", 0.4771, 0.0115, 0.9351], ["O", 0.8972, 0.3887, 0.5374], ["O", 0.7479, 0.7415, 0.4839], ["Sm", 0.9275, 0.4179, 0.9], ["Si", 0.3033, 0.912, 0.8283], ["O", 0.3373, 0.752, 0.4725], ["Sm", 0.5496, 0.764, 0.503], ["N", 0.5138, 0.188, 0.9651]]}, "structure_after_r2scan": {"lattice_angstrom": [[10.99, 0.0, 0.0], [0.0, 10.99, 0.0], [0.0, 0.0, 31.816]], "sites_fractional": [["Si", 0.9961, 0.9826, 0.4271], ["Si", 0.2886, 0.2467, 0.4376], ["Si", 0.0373, 0.5331, 0.4294], ["Si", 0.2475, 0.7221, 0.4255], ["Si", 0.5196, 0.0062, 0.4284], ["Si", 0.7258, 0.2177, 0.4394], ["Si", 0.4718, 0.4756, 0.4267], ["Si", 0.7943, 0.7749, 0.4336], ["Ge", 0.1287, 0.3587, 0.3969], ["Si", 0.3808, 0.1183, 0.3878], ["Ge", 0.1318, 0.8684, 0.3863], ["Si", 0.3792, 0.617, 0.3826], ["Ge", 0.6347, 0.3707, 0.3937], ["Si", 0.8735, 0.1248, 0.3924], ["Ge", 0.6355, 0.8638, 0.3904], ["Si", 0.892, 0.6335, 0.388], ["Si", 0.998, 0.2491, 0.348], ["Ge", 0.2528, 0.0019, 0.3439], ["Si", 0.0036, 0.7522, 0.3423], ["Ge", 0.2423, 0.4892, 0.345], ["Si", 0.5038, 0.2508, 0.3462], ["Ge", 0.7526, 0.0024, 0.3455], ["Si", 0.5033, 0.7496, 0.3446], ["Ge", 0.755, 0.5036, 0.3475], ["Si", 0.1236, 0.1264, 0.3023], ["Si", 0.3764, 0.3736, 0.3023], ["Si", 0.1236, 0.6264, 0.3023], ["Si", 0.3764, 0.8736, 0.3023], ["Si", 0.6236, 0.1264, 0.3023], ["Si", 0.8764, 0.3736, 0.3023], ["Si", 0.6236, 0.6264, 0.3023], ["Si", 0.8764, 0.8736, 0.3023], ["Si", 0.9986, 0.0014, 0.26], ["Si", 0.2514, 0.2486, 0.26], ["Si", 0.9986, 0.5014, 0.26], ["Si", 0.2514, 0.7486, 0.26], ["Si", 0.4986, 0.0014, 0.26], ["Si", 0.7514, 0.2486, 0.26], ["Si", 0.4986, 0.5014, 0.26], ["Si", 0.7514, 0.7486, 0.26], ["Ge", 0.1236, 0.3736, 0.2168], ["Si", 0.3764, 0.1264, 0.2168], ["Ge", 0.1236, 0.8736, 0.2168], ["Si", 0.3764, 0.6264, 0.2168], ["Ge", 0.6236, 0.3736, 0.2168], ["Si", 0.8764, 0.1264, 0.2168], ["Ge", 0.6236, 0.8736, 0.2168], ["Si", 0.8764, 0.6264, 0.2168], ["Si", 0.9986, 0.2486, 0.1727], ["Ge", 0.2514, 0.0014, 0.1727], ["Si", 0.9986, 0.7486, 0.1727], ["Ge", 0.2514, 0.5014, 0.1727], ["Si", 0.4986, 0.2486, 0.1727], ["Ge", 0.7514, 0.0014, 0.1727], ["Si", 0.4986, 0.7486, 0.1727], ["Ge", 0.7514, 0.5014, 0.1727], ["Si", 0.1236, 0.1264, 0.1295], ["Si", 0.3764, 0.3736, 0.1295], ["Si", 0.1236, 0.6264, 0.1295], ["Si", 0.3764, 0.8736, 0.1295], ["Si", 0.6236, 0.1264, 0.1295], ["Si", 0.8764, 0.3736, 0.1295], ["Si", 0.6236, 0.6264, 0.1295], ["Si", 0.8764, 0.8736, 0.1295], ["Si", 0.9954, 0.006, 0.0864], ["Si", 0.2416, 0.2578, 0.0889], ["Si", 0.0001, 0.4989, 0.0855], ["Si", 0.2458, 0.7541, 0.086], ["Si", 0.5001, 0.9991, 0.0897], ["Si", 0.7501, 0.2481, 0.0873], ["Si", 0.4976, 0.5068, 0.0864], ["Si", 0.7512, 0.7464, 0.0875], ["Ge", 0.115, 0.368, 0.0385], ["Si", 0.3748, 0.1329, 0.0541], ["Ge", 0.1188, 0.8832, 0.0422], ["Si", 0.3736, 0.6358, 0.0422], ["Ge", 0.6223, 0.3731, 0.0457], ["Si", 0.8759, 0.1332, 0.0411], ["Ge", 0.6135, 0.8638, 0.0459], ["Si", 0.8777, 0.6281, 0.0436], ["Si", 0.9702, 0.2666, 0.9913], ["Ge", 0.2614, 0.0189, 0.0052], ["Si", 0.9817, 0.7692, 0.0003], ["Ge", 0.2673, 0.4904, 0.9989], ["Si", 0.4789, 0.257, 0.0084], ["Ge", 0.7555, 0.979, 0.0045], ["Si", 0.4656, 0.7819, 0.9972], ["Ge", 0.7697, 0.476, 0.0025], ["O", 0.1965, 0.4091, 0.6153], ["Sm", 0.7812, 0.6522, 0.8314], ["O", 0.7628, 0.0489, 0.8404], ["O", 0.5667, 0.5354, 0.5467], ["O", 0.3101, 0.2687, 0.7527], ["O", 0.7518, 0.7056, 0.6429], ["Sm", 0.7473, 0.1125, 0.6292], ["Si", 0.8078, 0.2965, 0.7284], ["O", 0.4333, 0.0231, 0.733], ["Si", 0.3138, 0.9411, 0.7373], ["N", 0.6025, 0.7505, 0.7033], ["N", 0.8814, 0.3846, 0.9764], ["O", 0.5461, 0.4356, 0.6193], ["O", 0.841, 0.421, 0.7066], ["O", 0.6323, 0.6185, 0.883], ["O", 0.6563, 0.8307, 0.8177], ["O", 0.0418, 0.7195, 0.958], ["N", 0.5467, 0.804, 0.566], ["O", 0.9607, 0.9854, 0.7241], ["O", 0.1794, 0.8901, 0.6392], ["O", 0.9534, 0.0447, 0.6188], ["O", 0.7553, 0.4704, 0.8109], ["O", 0.4897, 0.4538, 0.9087], ["Si", 0.4753, 0.3105, 0.6351], ["O", 0.6868, 0.3156, 0.5683], ["O", 0.1615, 0.7688, 0.5296], ["Sm", 0.2441, 0.3092, 0.5487], ["N", 0.7693, 0.9372, 0.6732], ["Sm", 0.5536, 0.8596, 0.7577], ["Sm", 0.2052, 0.99, 0.513], ["O", 0.4625, 0.9396, 0.6284], ["O", 0.9001, 0.8779, 0.4475], ["O", 0.3908, 0.0118, 0.5543], ["O", 0.9074, 0.2441, 0.8535], ["O", 0.1021, 0.3514, 0.5031], ["O", 0.8381, 0.847, 0.8921], ["O", 0.5279, 0.1907, 0.8021], ["Si", 0.802, 0.2754, 0.5356], ["O", 0.3352, 0.8351, 0.7013], ["N", 0.2533, 0.088, 0.953], ["Sm", 0.8494, 0.0459, 0.9039], ["Si", 0.2329, 0.7818, 0.6691], ["N", 0.5086, 0.7586, 0.9471], ["Si", 0.4451, 0.4936, 0.519], ["O", 0.3385, 0.2952, 0.837], ["O", 0.3748, 0.3701, 0.4404], ["O", 0.6776, 0.2922, 0.751], ["Si", 0.9967, 0.4467, 0.5101], ["O", 0.6031, 0.1265, 0.4411], ["Si", 0.4236, 0.1673, 0.8357], ["O", 0.2185, 0.4591, 0.7936], ["O", 0.0448, 0.5683, 0.5336], ["Si", 0.2515, 0.3151, 0.7951], ["O", 0.9387, 0.493, 0.4658], ["Sm", 0.9448, 0.7703, 0.5233], ["N", 0.1472, 0.6273, 0.4535], ["Si", 0.5096, 0.9465, 0.5791], ["N", 0.0122, 0.2041, 0.9449], ["Sm", 0.9704, 0.8642, 0.6511], ["N", 0.3098, 0.5602, 0.5303], ["Si", 0.8144, 0.0219, 0.717], ["O", 0.6964, 0.9844, 0.9505], ["O", 0.6156, 0.0525, 0.573], ["O", 0.1562, 0.1512, 0.8808], ["Sm", 0.7074, 0.2843, 0.8237], ["O", 0.1327, 0.3993, 0.6979], ["O", 0.8725, 0.7406, 0.7113], ["O", 0.4977, 0.5454, 0.4728], ["O", 0.4006, 0.2376, 0.5995], ["N", 0.1316, 0.9343, 0.8292], ["Si", 0.1169, 0.0994, 0.9284], ["O", 0.1653, 0.6252, 0.8551], ["Sm", 0.1349, 0.6064, 0.5963], ["Si", 0.7434, 0.783, 0.6886], ["O", 0.2675, 0.5169, 0.9435], ["N", 0.3222, 0.0572, 0.8251], ["O", 0.8844, 0.8466, 0.8067], ["Sm", 0.989, 0.5492, 0.7109], ["Sm", 0.7232, 0.7479, 0.9369], ["O", 0.3763, 0.3628, 0.9942], ["Si", 0.6435, 0.4553, 0.581], ["O", 0.4425, 0.3484, 0.5238], ["O", 0.4753, 0.1535, 0.8824], ["Sm", 0.3896, 0.6436, 0.9023], ["N", 0.7258, 0.9869, 0.7585], ["Si", 0.2263, 0.6606, 0.5016], ["O", 0.3486, 0.8254, 0.8652], ["Si", 0.1698, 0.0875, 0.8346], ["Sm", 0.0721, 0.1718, 0.7213], ["Sm", 0.0429, 0.8374, 0.7651], ["O", 0.3735, 0.356, 0.6706], ["O", 0.3271, 0.852, 0.7802], ["O", 0.1834, 0.9996, 0.7351], ["Sm", 0.2851, 0.0617, 0.6196], ["O", 0.1141, 0.7343, 0.6946], ["O", 0.1957, 0.1994, 0.6639], ["Si", 0.8539, 0.6295, 0.6154], ["O", 0.0408, 0.9748, 0.9188], ["Si", 0.7626, 0.9351, 0.8077], ["O", 0.0848, 0.0402, 0.4612], ["O", 0.7164, 0.3777, 0.8928], ["O", 0.3817, 0.9067, 0.9918], ["Si", 0.9902, 0.2921, 0.8153], ["N", 0.8373, 0.1702, 0.6995], ["O", 0.8606, 0.8542, 0.9874], ["O", 0.9615, 0.555, 0.64], ["Si", 0.9985, 0.0786, 0.571], ["O", 0.3008, 0.1798, 0.4841], ["N", 0.9409, 0.7361, 0.5918], ["Sm", 0.3646, 0.2925, 0.9248], ["O", 0.9157, 0.2836, 0.7702], ["N", 0.1464, 0.1241, 0.5672], ["O", 0.8764, 0.1712, 0.5622], ["Si", 0.6323, 0.4885, 0.9092], ["Si", 0.1154, 0.5444, 0.8171], ["O", 0.0252, 0.4295, 0.8329], ["O", 0.5714, 0.2233, 0.6594], ["O", 0.2991, 0.6822, 0.6394], ["Si", 0.2213, 0.3475, 0.6615], ["Sm", 0.4962, 0.2184, 0.7303], ["O", 0.8993, 0.6078, 0.8875], ["O", 0.0402, 0.623, 0.7822], ["Sm", 0.5274, 0.1577, 0.5164], ["O", 0.4893, 0.9582, 0.4761], ["N", 0.1229, 0.2149, 0.8026], ["N", 0.7347, 0.2343, 0.4917], ["Sm", 0.0332, 0.7764, 0.8905], ["O", 0.9917, 0.9621, 0.5393], ["O", 0.6909, 0.5378, 0.9548], ["O", 0.7603, 0.5355, 0.592], ["Sm", 0.5105, 0.7343, 0.6372], ["Sm", 0.4828, 0.0059, 0.9338], ["O", 0.8846, 0.3953, 0.5371], ["O", 0.7477, 0.7373, 0.4809], ["Sm", 0.9192, 0.4111, 0.9044], ["Si", 0.2878, 0.9041, 0.8286], ["O", 0.3209, 0.7544, 0.4717], ["Sm", 0.543, 0.7612, 0.4992], ["N", 0.5091, 0.1866, 0.9638]]}, "definitions": "The barrier for holes is the channel's valence edge less the insulator's, and that for electrons is the insulator's conduction edge less the channel's. By our own rule, the glass's valence edge passes over one filled level for every 20 anions, which in oxides usually puts it 0.2 to 0.7 eV under the highest, and with nitrogen can put it further. Its conduction edge passes over up to as many empty levels that are spread over fewer than ten atoms.", "run_times": ["r²SCAN and HSE06 on the channel's crystal in our DFT code (8 atoms): 120 s on 16 vCPUs (Intel Xeon).", "melt, quench and vibrations of the glass with PET-MAD, 6 runs (109 atoms): 1,698 to 2,359 s each on 4 vCPUs (AMD EPYC).", "r²SCAN relaxation of the glass in our DFT code, 6 runs (109 atoms): 157 to 579 s each on 16 vCPUs (AMD EPYC, Intel Xeon).", "levels of the glass in our DFT code, once with HSE06 and twice with dielectric-dependent PBE0, 6 runs (109 atoms): 177 to 545 s each on 16 vCPUs (AMD EPYC, Intel Xeon).", "melt and quench of the insulator on the channel with PET-MAD, 10 runs (227 atoms): 694 to 3,083 s each on 16 vCPUs (AMD EPYC, Intel Xeon).", "r²SCAN relaxation of the stack in our DFT code, 10 runs (227 atoms): 159 to 442 s each on 16 vCPUs (AMD EPYC, Intel Xeon)."]}